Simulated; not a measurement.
{"formula": "SrYAuTe3", "space_group": "Cmcm", "property": "electric field gradients and quadrupole couplings", "method": {"name": "r²SCAN+rVV10", "program": "dft", "known_error": "These runs use's own PAW data, which differ from the ground state's."}, "notes": ["The gradients are for atoms at rest. Vzz is the tensor's principal value of largest size. A coupling is the size of eQVzz/h, for the isotope's tabulated quadrupole moment Q (Stone, IAEA, INDC(NDS)-0833, 2021). A site's number counts its element's sites in the structure's order.", "Spin–orbit coupling is left out, which can move the gradients at and beside Au and Te. In our tests it moved some heavy elements' by next to nothing, and Bi's in Bi₂Se₃ by over half.", "The remaining notes are on the crystal's structure and ground state.", "Without spin–orbit coupling, a narrow gap in r²SCAN+rVV10 of a compound of Sb, Te, Hg or Tl can be too wide as well as too narrow.", "With spin–orbit coupling a gap in r²SCAN+rVV10 is usually too narrow, so it needn't be nearer the real one than the gap without."], "caution": "Some of these results are doubtful; see the notes after them.", "structure": {"cell": {"a": 4.357, "b": 14.628, "c": 11.35}, "sites": [["Sr", "4c", 0, 0.2359, 0.25], ["Y", "4a", 0, 0, 0], ["Au", "4c", 0, 0.5333, 0.25], ["Te", "4c", 0, 0.912, 0.25], ["Te", "8f", 0, 0.3557, 0.5546]], "relaxed_in": "r²SCAN+rVV10", "starting_structure": "a calculated one from the Alexandria database"}, "values": {"sites": {"Sr": {"Vzz_1e21_V_per_m2": -1.91, "asymmetry": 0.01, "isotope": "87Sr", "quadrupole_coupling_size_MHz": 14.1, "highest_NQR_line_MHz": 2.34}, "Y": {"Vzz_1e21_V_per_m2": 2.34, "asymmetry": 0.98}, "Au": {"Vzz_1e21_V_per_m2": 6.38, "asymmetry": 0.68, "Vzz_axis": "along a", "isotope": "197Au", "quadrupole_coupling_size_MHz": 84.4, "highest_NQR_line_MHz": 45.3}, "Te1": {"Vzz_1e21_V_per_m2": -18.5, "asymmetry": 0.16}, "Te2": {"Vzz_1e21_V_per_m2": 26.1, "asymmetry": 0.1}}}, "ground_state": {"method": "r²SCAN+rVV10", "program": "dft", "energy_above_hull_meV_per_atom": 13, "magnetic_order": "none"}, "notes_on_the_results": {"notes": ["By Löwdin's projections in the DFT code, Au's d orbitals hold 9.76 electrons, and dxy + dx²−y² − (dxz + dyz)/2 − dz² is −0.01, with z along the axis of Vzz. These counts move charge from anions to cations, so they compare only between sites with like neighbours, and to about 0.03 electron. A positive imbalance makes Vzz more positive, but uneven p orbitals, which aren't counted, often outweigh it.", "The gradient at Au is less sure than the known error says. Those of linear gold(I) were 11 to 38% too small, and those of square-planar gold(III) up to 1.9 mm/s off, most of all where the measured one is near zero.", "Where the asymmetry is near 1, Vzz's sign and axis say little."]}, "run_times": {"this_property": ["r²SCAN+rVV10 single point with electric field gradients (12 atoms, 120 k-points): 75 s on 4 vCPUs (Intel Xeon).", "r²SCAN+rVV10 single point (12 atoms, 120 k-points): 38 s on 4 vCPUs (AMD EPYC).", "Together these used 7.5 vCPU-minutes."]}}